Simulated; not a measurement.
{"formula": "Ca10Al6Ge9", "space_group": "R-3m", "property": "surface energy and band edges", "of": {"face": "(0 1 -1 2)", "termination": "Al, with Ge at 0.17 Å beneath it as cut"}, "method": {"name": "r²SCAN on a slab, with HSE06 for the band edges that are marked so", "program": "dft", "known_error": "In our tests on ten faces, ionisation energies were on average 0.4 eV off in HSE06 and 0.8 in r²SCAN, and up to 1.1 and 1.7 too low (MgO), and seven faces' affinities 0.3 and 0.4 eV off on average, and up to 0.9 and 1.2; the surface energy is untested."}, "notes": ["The slab is bare and stoichiometric. A learned potential (PET-OMat) chose its cut and starting positions, from which r²SCAN relaxed it, with its middle held. A reconstruction may have been missed."], "caution": "The crystal's structure or ground state is in some doubt; see the notes after the results.", "values": {"surface_energy_J_per_m2": 0.91, "ionisation_energy_eV": 3.43, "electron_affinity_eV": 3.28, "ionisation_energy_hse06_eV": 3.48, "electron_affinity_hse06_eV": 3.24, "gap_at_face_eV": 0.16, "tensile_surface_stress_averaged_over_directions_N_per_m": 0.4, "outer_atoms_move_out_from_slab_middle_A": {"Al": -0.26}}, "structure": {"cell": {"a": 13.879, "c": 21.024}, "sites": [["Ca", "3a", 0, 0, 0], ["Ca", "3b", 0, 0, 0.5], ["Ca", "18f", 0.2917, 0, 0], ["Ca", "18g", 0.2916, 0, 0.5], ["Ca", "18h", 0.098, 0.902, 0.2464], ["Al", "18h", 0.0705, 0.9295, 0.6445], ["Al", "18h", 0.096, 0.904, 0.8733], ["Ge", "18h", 0.1065, 0.8935, 0.0978], ["Ge", "18h", 0.1082, 0.8918, 0.4038], ["Ge", "18h", 0.1344, 0.8656, 0.7558]], "relaxed_in": "r²SCAN", "starting_structure": "a calculated one from the Materials Project", "slab": {"atoms": 150, "thickness_A": 23.7, "surface_cell": {"a": 10.65, "b": 13.88, "gamma": 90.0}}}, "ground_state": {"method": "r²SCAN", "program": "dft", "energy_above_hull_meV_per_atom": 0, "magnetic_order": "none"}, "notes_on_the_results": {"notes": ["The cut breaks 12.2 Ca–Ge (2.89 to 3.41 Å) and 4.1 Al–Ge (2.64 to 2.80 Å) bonds per nm², besides 13.5 Ca–Al (3.11 to 3.50 Å), 2.7 Ca–Ca (3.64 Å) and 2.7 Ca–Ge (3.54 Å) contacts, for the two new faces together.", "The remaining notes are on the crystal's structure and ground state.", "In r²SCAN, a gap as narrow as this crystal's is often half the real one, or less."]}, "run_times": {"this_property": ["The learned potential PET-OMat, first guess at the structure, which DFT may not use (50 atoms): 8 s on 4 vCPUs (Intel Xeon).", "The learned potential PET-OMat, screening and relaxations of candidate slabs, 4 runs: from 94 s (at most 128 atoms, 1 face) to 4.2 min (at most 200 atoms, 7 faces) on 16 vCPUs, summing to 13 min.", "r²SCAN relaxation in a fixed cell, 6 runs (cell with vacuum): from 1.9 min (100 atoms, 6 k-points, 6 steps) to 7.7 min (100 atoms, 6 k-points, 8 steps) on 16 vCPUs, summing to 28 min.", "r²SCAN relaxation in a fixed cell (200 atoms, 8 k-points, cell with vacuum, 7 steps): 13 min on 32 vCPUs (Intel Xeon).", "r²SCAN single point, 17 runs: from 16 s (50 atoms, 36 k-points) to 7.3 min (100 atoms, 18 k-points, cell with vacuum) on 16 vCPUs, summing to 33 min.", "r²SCAN single point, 2 runs (200 atoms, 18 k-points, cell with vacuum): 10 to 16 min each on 32 vCPUs (Intel Xeon).", "r²SCAN single point with band energies, 3 runs: from 27 s (50 atoms, 3×3×3 k-mesh, bands at 1 k-point) to 5.0 min (150 atoms, 9 k-points, bands at 12 k-points, cell with vacuum) on 16 vCPUs, summing to 9.5 min.", "HSE06 single point with band energies (50 atoms, 9 k-points, bands at 2 k-points): 1.7 min on 32 vCPUs (Intel Xeon).", "HSE06 single point with band energies, 2 runs (50 atoms, 9 k-points, bands at 3 k-points): 56 to 75 s each on 32 vCPUs (AMD EPYC).", "HSE06 single point, 3 runs (100 atoms, cell with vacuum): from 3.0 min to 6.4 min (both of those: 2 k-points) on 16 vCPUs, summing to 14 min.", "Together these used 49 vCPU-hours.", "These runs were for 4 cuts of its faces together."]}}